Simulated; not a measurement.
{"fragment": "CHCCHO", "formula": "C3H2O", "face": "Rh(100)", "about": "Part of a network of reactions for the thermal atomic layer deposition of Rh on itself. The slab was cut from the crystal at rev-vdW-DF2's lattice (a = 3.811 Å), and is 7.6 Å thick, with its lowest 60% of atoms held. In rev-vdW-DF2 its surface energy is 14% above that of the lowest face that was tried, (111). In rev-vdW-DF2's tests of this slab with Cl, CO and an adatom, a finer k-mesh than the energies' moved an energy of adsorption by up to 0.01 eV (0.6%), a wider cell (where the site was the same) by 0.007 eV (0.4%), and more held layers by 0.02 eV (1.1%), where the percentages are of those energies' mean size.", "method": "Plane-wave PAW DFT. rev-vdW-DF2 made the structures and vibrations, from starts that learned potentials proposed, and r²SCAN+rVV10, optB88-vdW and RPBE are single points on those structures. optB88-vdW is close kin to rev-vdW-DF2, so their agreement shows little, and RPBE has no dispersion, so it binds large fragments too weakly. A star marks what is adsorbed. Each fragment is alone in its cell on a clean face, where a film that grows is crowded and rough. Energies are electronic, with no zero-point energy unless they say so. The slab is Rh80, with its lowest 48 atoms held, in a cell of 1.16 nm² by 25 Å, with a dipole correction. Its k-mesh is 2×2 shifted for structures and 3×3 for energies, which are extrapolated from a Gaussian smearing of 0.2 eV. Each energy had a search for lower electronic states. rev-vdW-DF2's also tested for a magnet, and the other methods have spin only where it found one. Free molecules and solids were relaxed in rev-vdW-DF2 too, in cells and meshes of their own, and each method has one cutoff for them and the slab. Atoms count as bonded within 1.22 times the sum of their covalent radii plus 0.1 Å, and hollows of different stacking aren't told apart. Wavenumbers are with the slab held still, so by the reduced mass the stretch of a bond to one of its atoms is too low, by up to about half where that atom is much the lighter.", "search": "The learned potential PET-MAD relaxed 112 starts, which were made by docking it at random sites. It then tried 64 changes to the lowest. Another learned potential relaxed 144 more starts. DFT relaxed 5 of the proposed structures.", "known_errors": ["Against 9 binding energies of H, O and small molecules on Ru, Rh and Ir, derived from measurements, the mean absolute error was 0.33 eV (29% of the mean size) in rev-vdW-DF2, 0.49 (43%) in r²SCAN+rVV10, 0.33 (29%) in optB88-vdW and 0.29 (25%) in RPBE. In rev-vdW-DF2, all of them were too strong. RPBE's error is mostly that of NH₃ and two alkanes, which it binds too weakly or not at all. In rev-vdW-DF2, 7 differences between them of over 0.2 eV (0.61 on average) were 25% off, and 100% had the right sign. So rev-vdW-DF2 missed our pass mark (0.2 eV and 25%, with differences under 50% off and 85% right in sign). Trends between faces are barely tested. No measured case had a halogen, a precursor or a large ligand, or was on Mo or a compound.", "A random 75 early fragments were searched again, about three times as hard and from another seed. In rev-vdW-DF2 that found a state over 0.1 eV lower (3% of a mean formation energy) in 6 of them, by at most 0.8 eV. The larger ones among them had had about 50 to 65 starts on PET-MAD, where later ones have 112."], "first_starts_that_became_something_else_on_PET-MAD": {"CHCCO* + H*": 1, "CCCHO* + H*": 1}, "adsorption_energy_eV": {"reaction": "CHCCHO(g) → CHCCHO*", "rev-vdW-DF2": -4.06, "r²SCAN+rVV10": -4.59, "optB88-vdW": -3.88, "RPBE": -2.69, "range": "1.90 eV, 50% of their mean size (0.71 eV without RPBE)", "signs": "agree"}, "formation_energy_eV": {"reaction": "3 CH4(g) + H2O(g) → CHCCHO* + 6 H2(g)", "rev-vdW-DF2": 2.87, "r²SCAN+rVV10": 3.07, "optB88-vdW": 2.9, "RPBE": 4.39, "range": "1.52 eV, 46% of their mean size (0.20 eV without RPBE)", "signs": "agree"}, "desorption": {"about": "Whole, by detailed balance with an ideal gas, assuming that every collision sticks with no barrier, on 15 sites a nm². It may react sooner. The adsorbate's atoms vibrate harmonically on a rigid slab, with imaginary modes and those under 50 cm⁻¹ raised to that, which understates the entropy of what is loosely bound.", "°C": [200, 300, 400], "rev-vdW-DF2_zero_point_change_on_adsorbing_eV": 0.05, "free_energy_of_adsorption_at_10_Pa_eV": {"rev-vdW-DF2": [-2.57, -2.26, -1.96], "r²SCAN+rVV10": [-3.1, -2.79, -2.49], "optB88-vdW": [-2.39, -2.09, -1.78], "RPBE": [-1.21, -0.9, -0.59]}, "log10_rate_constant_per_s": {"rev-vdW-DF2": [-23.4, -15.9, -10.7], "r²SCAN+rVV10": [-29.0, -20.6, -14.7], "optB88-vdW": [-21.5, -14.3, -9.4], "RPBE": [-8.8, -3.9, -0.5], "range": [20.2, 16.7, 14.2], "range_without_RPBE": [7.5, 6.3, 5.3]}}, "in_rev-vdW-DF2": {"bonded": "C to 2 Rh (×2); C to 1 Rh; O to 2 Rh", "bonds_to_the_slab_Å": {"C1–Rh(s)": [2.1, 2.11], "C3–Rh(s)": [1.98, 2.09], "C4–Rh(s)": [2.2], "O6–Rh(s)": [2.13, 2.24]}, "own_bonds_Å": {"C1–H2": 1.1, "C1–C3": 1.43, "C3–C4": 1.43, "C4–H5": 1.1, "C4–O6": 1.36}, "bader_charge_e": -0.74, "bader_charges_e": {"C1": -0.21, "H2": 0.07, "C3": -0.22, "C4": 0.52, "H5": 0.08, "O6": -0.98}, "work_function_eV": {"clean": 5.37, "with_it": 5.08}, "d_band_centre_of_the_bonded_atoms_when_clean_eV": -1.7, "largest_move_of_a_slab_atom_Å": 0.12, "wavenumbers_cm-1": "183 207 282 317 405 437 450 524 563 675 797 958 1023 1063 1238 1329 2945 2988", "poses_and_their_eV_above_it_on_the_structures_mesh": [["C to 2 Rh (×2); C to 1 Rh; O to 2 Rh", 0.0], ["C to 2 Rh (×2); C to 1 Rh; O to 2 Rh", 0.27], ["C to 2 Rh (×2); O to 1 Rh", 0.48], ["C to 2 Rh (×2)", 0.5]], "structure_Å": "C1 0.00 0.00 1.49; H2 -0.03 -0.50 2.47; C3 0.09 1.43 1.39; C4 -0.56 2.59 1.91; H5 -1.27 2.53 2.74; O6 -0.13 3.86 1.65; Rh(s) -1.33 -0.86 0.11; Rh(s) 1.30 -0.89 0.10; Rh(s) -1.47 1.82 0.05; Rh(s) 1.44 1.76 -0.02; Rh(s) -1.41 4.50 0.07; Rh(s) 1.34 4.45 0.08"}, "run_times": ["a search for a fragment's poses with the learned potential PET-MAD (86 atoms): 706 s on 16 vCPUs (Intel Xeon).", "relaxations with a learned potential, and not DFT (86 atoms): 26 s on one shared H100.", "rev-vdW-DF2 relaxation of a slab, 6 runs (80 to 86 atoms): 67 to 327 s each on 16 vCPUs (AMD EPYC, Intel Xeon).", "rev-vdW-DF2 single point on a slab, with a search for lower electronic states, 3 runs (80 to 86 atoms): 36 to 1,270 s each on 16 vCPUs (AMD EPYC, Intel Xeon).", "r²SCAN+rVV10 single point on a slab, with a search for lower electronic states, 2 runs (80 to 86 atoms): 157 to 701 s each on 16 vCPUs (AMD EPYC, Intel Xeon).", "optB88-vdW single point on a slab, with a search for lower electronic states, 2 runs (80 to 86 atoms): 68 to 129 s each on 16 vCPUs (AMD EPYC, Intel Xeon).", "RPBE single point on a slab, with a search for lower electronic states, 2 runs (80 to 86 atoms): 56 to 153 s each on 16 vCPUs (AMD EPYC, Intel Xeon).", "rev-vdW-DF2 force constants of an adsorbate by finite differences in the DFT code (86 atoms): 808 s on 16 vCPUs (AMD EPYC)."]}